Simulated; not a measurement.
{"formula": "Y2Rh3PdGa4", "space_group": "P-4m2", "property": "Bader charges", "method": {"name": "r²SCAN, with Bader's analysis of the density", "program": "our DFT code", "known_error": "In our tests on over 100 crystals, our DFT code's and VASP's mean charges of an element differed by 0.01 e in the median, and by about 0.3 e at most, in perchlorates, where our DFT code's match a calculation with all the electrons."}, "notes": ["Sites are numbered by element in the order of the structure's list, and are given only where an element's atoms differ by 0.05 e or more.", "A Bader charge is not an oxidation state: in a salt it's usually smaller, and in an alloy it also counts how the atoms share the space.", "Our own script averages the atoms' charges, and gives any maximum of the density on a bond between two like atoms of a non-metal or metalloid to those atoms.", "Electrons between the atoms, as in an electride, count as an atom's unless the density has a maximum there."], "structure": {"cell": {"a": 4.169, "c": 10.241}, "sites": [["Y", "2g", 0, 0.5, 0.2493], ["Rh", "1a", 0, 0, 0], ["Rh", "2g", 0, 0.5, 0.6322], ["Pd", "1b", 0.5, 0.5, 0], ["Ga", "1c", 0.5, 0.5, 0.5], ["Ga", "1d", 0, 0, 0.5], ["Ga", "2g", 0, 0.5, 0.8691]], "relaxed_in": "r²SCAN", "starting_structure": "a calculated one from the Alexandria database"}, "values": {"mean_charges_e": {"Y": 1.82, "Rh": -1.19, "Pd": -0.79, "Ga": 0.18}, "charges_of_unlike_sites_e": {"Rh1": -0.87, "Rh2": -1.35, "Ga1": 0.23, "Ga2": 0.24, "Ga3": 0.13}, "mean_basin_volumes_Å3": {"Y": 15.8, "Rh": 22.2, "Pd": 19.9, "Ga": 15.0}}, "ground_state": {"method": "r²SCAN", "program": "our DFT code", "energy_above_hull_meV_per_atom": 23, "magnetic_order": "none"}, "run_times": {"this_property": ["Our DFT code, r²SCAN single point with Bader charges (10 atoms, 486 k-points): 44 s on 4 vCPUs (AMD EPYC)."]}}